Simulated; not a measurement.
{"formula": "Hf3C2As", "space_group": "P6_3/mmc", "property": "Bader charges", "method": {"name": "r²SCAN, with Bader's analysis of the density", "program": "our DFT code", "known_error": "In our tests on over 100 crystals, our DFT code's and VASP's mean charges of an element differed by 0.01 e in the median, and by about 0.3 e at most, in perchlorates, where our DFT code's match a calculation with all the electrons."}, "notes": ["Sites are numbered by element in the order of the structure's list, and are given only where an element's atoms differ by 0.05 e or more.", "A Bader charge is not an oxidation state: in a salt it's usually smaller, and in an alloy it also counts how the atoms share the space.", "Our own script averages the atoms' charges, and gives any maximum of the density on a bond between two like atoms of a non-metal or metalloid to those atoms.", "Electrons between the atoms, as in an electride, count as an atom's unless the density has a maximum there.", "The values leave out spin–orbit coupling."], "structure": {"cell": {"a": 3.389, "c": 17.688}, "sites": [["Hf", "2a", 0, 0, 0], ["Hf", "4f", "1/3", "2/3", 0.1432], ["C", "4f", "1/3", "2/3", 0.5771], ["As", "2b", 0, 0, 0.25]], "relaxed_in": "r²SCAN", "starting_structure": "a calculated one from the Open Quantum Materials Database"}, "values": {"mean_charges_e": {"Hf": 1.93, "C": -2.17, "As": -1.43}, "charges_of_unlike_sites_e": {"Hf1": 2.0, "Hf2": 1.89}, "mean_basin_volumes_Å3": {"Hf": 12.0, "C": 14.6, "As": 22.6}}, "ground_state": {"method": "r²SCAN", "program": "our DFT code", "energy_above_hull_meV_per_atom": 0, "magnetic_order": "none"}, "run_times": {"this_property": ["Our DFT code, r²SCAN single point with Bader charges (12 atoms, 675 k-points): 30 s on 4 vCPUs (AMD EPYC)."]}}